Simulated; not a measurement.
{"material": "amorphous Al₄₉Si₃₂P₁₉ oxide", "nominal_atomic_percent": {"Al": 17.19, "O": 64.91, "P": 6.67, "Si": 11.23}, "how_its_cells_were_made": "The learned potential PET-MAD-S 1.6 cooled 6 melts of about 101 atoms (starting temperature 3800 to 4300 K) at 84 to 95 K/ps, with its pressure corrected to DFT's, to 45% of their starting temperature, and then to 300 K in a few ps. VASP, in r²SCAN+rVV10 without spin, then relaxed each glass's atoms and volume at 0 K. Springs kept the hot anions from pairing. So fast a quench leaves more disorder than a real glass has, and the composition may really crystallise or unmix.", "cell": "Number 4 of 6. One cell's values scatter about the glass's.", "atoms_in_the_cell": {"Al": 17, "O": 65, "P": 7, "Si": 11}, "structure": {"method": "A learned potential's quench, last relaxed in r²SCAN+rVV10 by our DFT code.", "cubic_cell_side_angstrom": 10.76, "positions_angstrom": {"Al": [[6.26, 9.02, 3.1], [7.65, 6.84, 2.1], [9.68, 9.08, 2.13], [5.96, 0.5, 1.1], [8.6, 2.37, 1.46], [2.27, 1.21, 7.78], [6.66, 1.28, 4.11], [9.32, 7.56, 10.28], [4.88, 2.79, 8.15], [3.65, 0.85, 4.1], [10.34, 10.67, 8.77], [6.62, 6.13, 10.11], [4.57, 5.66, 2.3], [3.9, 3.24, 2.96], [1.17, 8.46, 10.69], [1.7, 5.12, 4.06], [8.68, 10.08, 6.31]], "O": [[5.57, 6.89, 6.68], [2.53, 8.34, 3.44], [8.46, 1.55, 3.03], [1.17, 3.93, 5.26], [10.13, 6.48, 9.24], [6.04, 6.45, 2.53], [5.03, 2.86, 9.89], [0.27, 9.32, 9.55], [6.83, 2.15, 0.99], [8.47, 0.96, 6.92], [4.19, 1.16, 7.46], [8.81, 3.38, 6.99], [2.56, 2.2, 4.38], [1.17, 3.53, 10.22], [5.17, 4.52, 7.36], [10.72, 8.17, 3.43], [8.23, 8.74, 9.51], [5.86, 8.5, 4.68], [1.6, 0.98, 0.34], [4.96, 2.02, 3.7], [3.28, 5.04, 9.77], [0.02, 1.88, 4.28], [0.6, 1.38, 8.89], [10.42, 7.97, 0.85], [2.74, 2.59, 1.9], [8.98, 6.2, 3.01], [9.29, 4.36, 4.57], [8.74, 0.36, 9.35], [7.9, 6.83, 0.35], [6.1, 0.41, 5.57], [2.34, 9.17, 0.94], [2.37, 7.32, 9.91], [4.32, 0.8, 0.7], [6.34, 0.04, 2.79], [0.37, 4.88, 2.91], [1.21, 9.11, 5.37], [2.89, 2.95, 8.28], [10.26, 9.89, 7.15], [5.19, 9.36, 7.17], [4.76, 8.9, 2.14], [1.45, 6.67, 4.79], [10.52, 10.6, 2.6], [6.6, 10.38, 10.49], [8.78, 10.1, 0.84], [2.94, 0.08, 2.67], [8.93, 3.96, 2.09], [4.99, 3.97, 1.71], [6.58, 2.39, 7.67], [7.36, 2.52, 5.22], [7.04, 5.91, 8.43], [9.88, 5.81, 6.7], [1.27, 5.08, 8.04], [4.95, 6.81, 10.07], [3.39, 6.31, 1.18], [7.91, 8.5, 2.6], [7.69, 8.69, 6.58], [8.98, 10.5, 4.68], [7.29, 5.26, 6.06], [0.94, 7.61, 7.4], [3.62, 10.52, 5.36], [3.4, 4.88, 3.5], [6.81, 4.58, 0.03], [9.92, 2.09, 0.39], [2.03, 10.2, 7.66], [1.24, 1.68, 6.41]], "P": [[1.22, 2.42, 5.11], [6.23, 5.59, 7.18], [1.21, 8.08, 4.22], [3.5, 6.44, 10.41], [7.72, 2.25, 6.69], [9.61, 4.84, 3.11], [8.08, 10.08, 10.25]], "Si": [[8.86, 4.75, 6.09], [9.73, 0.71, 3.66], [4.8, 10.75, 6.44], [2.88, 1.14, 1.28], [5.85, 3.38, 0.38], [0.16, 6.27, 7.88], [2.1, 4.15, 9.05], [6.15, 8.4, 6.24], [3.21, 9.21, 2.23], [1.0, 9.17, 7.01], [0.57, 2.04, 10.42]]}}, "density": {"method": "The volume that VASP's r²SCAN+rVV10 gave after the learned potential's quench.", "known_error": "It was 4% from the measured density (root mean square) in 45 oxide glasses and dense films.", "g_per_cm3": 2.7}, "thermal_conductivity": {"method": "Calculated by the harmonic theory of Allen and Feldman, in r²SCAN+rVV10 without spin, by our plane-wave PAW DFT code. That relaxed the cell's atoms again at its volume, to 0.003 eV/Å, and found its force constants by perturbation theory, at 500 eV and Γ. They were interpolated to 4×4×4 wavevectors, with the long-ranged forces of the Born charges. A mode's diffusivity sums its couplings to the others by the heat flux, and we gave that sum's delta function a Gaussian's standard deviation of 1.5 meV, which is four spacings of the lower half of the modes. The modes have Bose–Einstein statistics, and the structure is frozen at every temperature. Anharmonicity, the long free paths of sound waves, any electrons' heat and a film's interfaces are left out.", "known_error": "It usually reads low, and it failed its check on films. For about 55 bulk oxide glasses at room temperature, it gave a median 0.8 of the measured value, and 0.65 to 1.1 for eight in ten. About a quarter of those were measured as diffusivities, which we multiplied by our own heat capacities. For 19 oxide and nitride films the median was 0.8 too, but that range was 0.5 to 1.6, and it predicted the changes between one laboratory's films no better than assuming none. In–Zn and In–Ga–Zn oxides read 0.45 to 0.75, and no oxide of Hf or Zr could be checked. Other temperatures are nearly unchecked, and the cold values can be much lower still, as Si₃N₄'s was at 100 K.", "at_300_k_w_per_m_k": 1.01, "along_x_y_and_z_at_300_k_w_per_m_k": [1.03, 1.08, 0.909], "by_temperature_w_per_m_k": {"100 K": 0.466, "150 K": 0.673, "200 K": 0.82, "250 K": 0.927, "300 K": 1.01, "400 K": 1.11, "500 K": 1.18, "600 K": 1.22}}, "dielectric_response": {"method": "Perturbation theory in r²SCAN+rVV10 by our DFT code, on a shifted 2×2×2 mesh, with the ions' part from the harmonic modes at Γ. One soft mode can dominate that part in a cell.", "known_error": "These weren't themselves checked against measurements. In 356 oxide cells both constants were a median 2% above those of a method in VASP, whose static constant erred by about 25% against measured oxides. That one was 1.6 to 1.8 times too high for five of nine films with much La or Zr, and only 0.4 to 0.6 of the four highest measured constants, those of Nb₂O₅, SrTa₂O₆, LaLuO₃ and a bismuth borate.", "electronic_dielectric_constant": 2.45, "static_dielectric_constant": 6.35, "mean_born_charges_e": {"Al": 2.8, "O": -1.66, "P": 3.55, "Si": 3.25}}, "run_times": ["r²SCAN+rVV10 relaxation, perturbation theory with a field and Allen–Feldman sums in our DFT code (100 atoms): 395 s on 16 vCPUs (AMD EPYC)."]}